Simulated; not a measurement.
{"material": "rutile TiO₂, as a (100) film clamped to the lattice of RuO₂", "wanted": "its permittivity, soft modes and gap, as a capacitor's dielectric", "series": ["rutile TiO₂, as a (hkl) film clamped to the lattice of RuO₂: the film's plane changes", "rutile TiO₂, as a (100) film strained towards the lattice of RuO₂: the share of the misfit changes", "rutile TiO₂, as a (100) film clamped to the lattice of an electrode: the electrode changes"], "method": "Plane-wave PAW DFT in VASP 6.6.1 (a patched build, r10), at 0 K and without spin, in a neutral periodic cell, Ti₈O₁₆. It has a cutoff of 600 eV, mostly the GW potentials, a correction for Pulay stress, and 16 k-points, moved a quarter of a step off Γ. The learned potential PET-MAD searched for distortions from 33 shaken starts, and PBEsol relaxed its lowest minimum. As that was polar, PBEsol also relaxed three starts with rutile's vibration at (½, ½, ¼) in place of the polar shift, of which none ended clearly lower. Each functional relaxed the atoms and the lattice itself, and went on downhill wherever a vibration at Γ was unstable, alone or with a strain, whose stiffness was taken from the learned potential. So only distortions with this cell's period were tried. The film is a bulk cell with no surfaces, which can stretch and shear out of its plane. Its strain is counted from the stress-free cell's lattice in the same functional, made tetragonal at its own volume, and is positive in tension. The electrode gives only its lattice, which is relaxed in that functional without spin. The misfit is between the two crystals' lattices, each averaged to its ideal phase's symmetry. Force constants are by central differences: along all 69 directions in PBEsol, and along the soft and polar ones (13 in r²SCAN+rVV10 and 13 in the LDA) in the others, with PBEsol's between the rest. Optical permittivities and Born charges are by perturbation theory, which VASP doesn't have for meta-GGAs. So each permittivity that is labelled r²SCAN+rVV10 has that functional's structure and forces, but PBEsol's optical part and Born charges on that structure. For fields of 1 MV/cm, the atoms are relaxed at fixed strain under the field's forces on their zero-field Born charges, with the symmetry that the field leaves. Gaps are on a finer mesh through Γ. A hybrid's is for the r²SCAN+rVV10 structure, as PBEsol's gap there plus the hybrid's change from it on a coarse mesh. The dielectric-dependent hybrid is PBE0 with its share of exact exchange set to 1 over PBEsol's mean optical permittivity there.", "definitions": "Permittivities are relative and at fixed strain, for one domain with classical ions at 0 K, and have no part from moving walls, hopping defects or carriers. a, b and c are the conventional axes of the ideal rutile structure, as this cell deforms them. Where it shears them, values along a, b and c are along the three perpendicular directions that lie nearest to them. A mean is a third of the trace. A numerical range is for every force constant being 0.1 eV/Å² stiffer or softer, and a permittivity is given as over a value where a direction that carries a dipole is too flat to resolve. The permittivity between two fields is the change in electric displacement over the change in field, each applied to the relaxed cell. An axis's soft mode is the lowest transverse vibration that gives at least a tenth of the ions' permittivity along it, or else the one that gives most. Where several give about a tenth, a slight change in the forces can change which that is. Even with no strain, a film's plane can split equal vibrations, and so their share. A negative frequency is an imaginary one. A polar distortion is one that allows a polarisation which the ions on their ideal sites wouldn't, and may be only a dopant's off-centring. Shifts are from the nearest ideal sites, less the anions' mean shift. Their polarisation has no part from the electrons, and includes that of the atoms that move around a dopant or vacancy, which isn't ferroelectricity. Space groups hold within 0.012 Å, and coordinations are Hoppe's effective ones. A cell's framework is the bonds of the cations on Ti's sites, up to 1.3 times each one's mean length. The cell counts as its phase while it keeps most of the ideal framework's bonds, gains few others, and keeps roughly its shape, so it may be tilted, distorted, or rebuilt around a dopant.", "known_errors": ["Against measurements, where the first method is judged by marks that were set beforehand. In these checks alone, a cell with any polar distortion counts as having a 1/ε of 0, since none of the measured crystals is ferroelectric.", "1/ε of rutile, anatase, SnO₂ and GeO₂ at room temperature, in r²SCAN+rVV10, PBEsol and the LDA: 7 values are off by a mean 27%, 31% and 21%, or with signs −23%, −31% and −19% (mark 20%). That misses.", "1/ε of rutile, titanates and BaZrO₃ under 50 K, in r²SCAN+rVV10, PBEsol and the LDA: 6 values are off by a mean 32%, 49% and 31%, or with signs −27%, −49% and −2.7% (mark 20%). That misses.", "1/ε between undoped oxides or their axes, in r²SCAN+rVV10, PBEsol and the LDA: 20 changes are off by 23%, 24% and 26% of their mean size (mark 50%); the sign is right in 20, 20 and 20 of 20 (mark 80%). That passes. Scored again afterwards, with each polar cell's own permittivity: 20 changes are off by 24%, 26% and 26% of their mean size; the sign is right in 20, 19 and 20 of 20.", "Anatase's soft mode under strain, with no measurement on strained rutile, in r²SCAN+rVV10, PBEsol and the LDA: 3 changes are off by 113%, 121% and 62% of their mean size (mark 50%); the sign is right in 3, 3 and 3 of 3 (mark 100%). That misses.", "SrTiO₃'s permittivity between ±1 MV/cm at room temperature, from a fit that is probably extrapolated, and which of two directions in rutile a field lowers more, in r²SCAN+rVV10, PBEsol and the LDA: 1 value is off by 39%, 54% and 17%, or with signs 39%, 54% and 17% (mark 30%); the sign is right in 1, 1 and 1 of 1 (mark 100%). That misses.", "Undoped oxides' soft modes at room temperature, in r²SCAN+rVV10, PBEsol and the LDA: 11 values are off by a mean 17%, 27% and 15%, or with signs −14%, −27% and −9% (mark 15%). That misses.", "Lattice constants from rutile to RuO₂, IrO₂ and SnO₂, in r²SCAN+rVV10, PBEsol and the LDA: 6 changes are off by 10%, 17% and 16% of their mean size (mark 20%); the sign is right in 6, 6 and 6 of 6 (mark 100%). That passes.", "Undoped oxides' lattice constants at room temperature, in r²SCAN+rVV10, PBEsol and the LDA: 12 values are off by a mean 0.2%, 0.3% and 1.2%, or with signs −0.2%, −0.3% and −1.2% (mark 0.5%). That passes.", "Undoped oxides' optical permittivity, which for the first method is PBEsol's on its structure, in r²SCAN+rVV10, PBEsol and the LDA: 7 values are off by a mean 15%, 16% and 15%, or with signs 15%, 16% and 15% (mark 10%). That misses.", "Undoped oxides' gaps, mostly optical ones, in HSE06, the dielectric-dependent hybrid, r²SCAN+rVV10, PBEsol and the LDA: 18 values are off by a mean 8%, 6%, 29%, 42% and 40%, or with signs −2.6%, 3.0%, −29%, −42% and −40% (mark 10%); 11 changes are off by 38%, 20%, 38%, 48% and 43% of their mean size (mark 50%); the sign is right in 10, 11, 10, 9 and 10 of 11 (mark 80%). That passes.", "Undoped rutile TiO₂ is much too soft here. Its permittivity in r²SCAN+rVV10 is about 270 along a and 440 along c, against a measured 90 and 167 at room temperature, and 115 and 251 at 4 K (Samara and Peercy). So it probably turns polar too readily with strain or dopants. In PBEsol even the stress-free crystal distorts, by its vibration at (½, ½, ¼), which the real one doesn't.", "A ferroelectric cell's permittivity is that of one frozen domain. So a dopant or strain that makes it more polar can lower it here, and yet raise it at room temperature, by bringing the Curie point nearer. No such permittivity has a check against measurements.", "A finer k-mesh moved a soft mode's force constant by up to 0.1 eV/Å² in rutile, anatase and SrTiO₃, which is about 3% of a permittivity of 100, and 30% of one of 1,000. Equivalent axes can differ by as much. Four cases were repeated whole on finer meshes, which moved their gaps by under 1%.", "In the first 63 repeats in Quantum ESPRESSO, with other potentials, PBEsol's 1/ε differed by a median 3%. Soft crystals differed more: KTaO₃'s permittivity was about 330 here and 2,500 there, and BaO's 109 and 75.", "The learned potential slightly favours polar forms. Of the first 135 cells that were searched again from another seed, two ended lower, by 1 and 4 meV per formula unit. "], "doubts": ["Some of these results are doubtful; see the notes after them."], "static_permittivity_normal_to_the_film": {"r²SCAN+rVV10": 124, "PBEsol": 103, "LDA": 119}, "static_permittivity_along_a_b_c": {"r²SCAN+rVV10": [124, 109, 80.3], "PBEsol": [103, 88.9, 62.1], "LDA": [119, 103, 88.6]}, "mean_static_permittivity": {"r²SCAN+rVV10": 105, "PBEsol": 84.8, "LDA": 103}, "optical_permittivity_along_a_b_c": {"PBEsol on the r²SCAN+rVV10 structure": [7.57, 7.38, 7.87], "PBEsol": [7.41, 7.18, 7.61], "LDA": [7.64, 7.44, 7.97]}, "normal to the film": {"static_permittivity's_numerical_range": {"r²SCAN+rVV10": [120, 129], "PBEsol": [100, 107], "LDA": [115, 123]}, "permittivity_between_fields_of_±1_MV_per_cm": {"r²SCAN+rVV10": 128, "PBEsol": 105, "LDA": 121}, "polarisation_gained_in_each_field_uC_per_cm2": {"r²SCAN+rVV10": [11.25, 11.25], "PBEsol": [9.22, 9.22], "LDA": [10.67, 10.67]}, "energy_stored_in_each_field_J_per_cm3": {"r²SCAN+rVV10": [5.7, 5.7], "PBEsol": [4.65, 4.65], "LDA": [5.38, 5.38]}}, "soft_mode_along_a_b_c_per_cm": {"r²SCAN+rVV10": [158, 166, 212], "PBEsol": [166, 175, 230], "LDA": [161, 170, 206]}, "its_share_of_the_ions'_permittivity": {"r²SCAN+rVV10": [0.94, 0.93, 0.98], "PBEsol": [0.9, 0.89, 0.96], "LDA": [0.92, 0.91, 0.98]}, "the_cell's_lowest_and_highest_optical_vibration_per_cm": {"PBEsol": [72, 824]}, "gap_eV": {"r²SCAN+rVV10": 2.42, "PBEsol": 2.08, "LDA": 2.02, "HSE06": 3.59, "dielectric-dependent hybrid": 3.24}, "dielectric-dependent_hybrid's_share_of_exact_exchange": 0.132, "space_group": {"r²SCAN+rVV10": "Pnn2, with a polar distortion", "PBEsol": "Pnn2, with a polar distortion", "LDA": "Pnn2, with a polar distortion"}, "a_b_c_A": {"r²SCAN+rVV10": [4.558, 4.466, 3.106], "PBEsol": [4.578, 4.466, 3.094], "LDA": [4.523, 4.43, 3.077]}, "angles_deg": {"r²SCAN+rVV10": [90.0, 90.0, 90.0], "PBEsol": [90.0, 90.0, 90.0], "LDA": [90.0, 90.0, 90.0]}, "volume_per_formula_unit_A3": {"r²SCAN+rVV10": 31.61, "PBEsol": 31.63, "LDA": 30.83}, "mean_polar_shift_of_Ti_along_a_b_c_A": {"r²SCAN+rVV10": [0.0, 0.0, 0.16], "PBEsol": [0.0, 0.0, 0.183], "LDA": [0.0, 0.0, 0.15]}, "polarisation_of_the_ions'_shifts_by_formal_charges_uC_per_cm2": {"r²SCAN+rVV10": 32.4, "PBEsol": 37.0, "LDA": 31.2}, "as_a_film": {"normal_along_a_b_c": [1.0, 0.0, 0.0], "electrode's_a_c_A": {"r²SCAN+rVV10": [4.466, 3.106], "PBEsol": [4.466, 3.094], "LDA": [4.43, 3.077]}, "strain_of_a_c_that_sets_the_plane_percent": {"r²SCAN+rVV10": [-2.57, 5.26], "PBEsol": [-2.77, 5.25], "LDA": [-2.67, 5.42]}, "mean_stress_in_the_plane_GPa": {"r²SCAN+rVV10": 5.9, "PBEsol": 4.8, "LDA": 6.3}, "energy_over_the_stress-free_cell_meV_per_formula_unit": {"r²SCAN+rVV10": 87.1, "PBEsol": 76.0, "LDA": 92.1}}, "what_explains_them_in_r²SCAN+rVV10": {"by_element": {"Ti": {"mean_bond_A": 1.946, "shortest_bond_A": 1.875, "coordination": 5.5, "largest_shift_A": 0.16, "mean_PBEsol_born_charge_along_a_b_c_e": [6.43, 6.23, 6.66]}, "O": {"largest_shift_A": 0.02, "mean_PBEsol_born_charge_along_a_b_c_e": [-3.21, -3.12, -3.33]}}, "framework's_bonds": {"ideal": 48, "lost": 0, "new": 0}, "valence_edge": {"over_the_mean_potential_at_the_oxygen_cores_eV": 122.77, "elements'_shares": {"O": 1.0}}, "conduction_edge": {"over_the_mean_potential_at_the_oxygen_cores_eV": 125.19, "elements'_shares": {"Ti": 0.95, "O": 0.05}}}, "changes": {"from": "rutile TiO₂, as a (100) film at 0% biaxial strain", "1000 over the static permittivity normal to the film": {"r²SCAN+rVV10": 4.3, "PBEsol": 6.3, "LDA": 3.3, "methods_agree_on_the_sign": "yes"}, "1000 over the mean static permittivity": {"r²SCAN+rVV10": 6.5, "PBEsol": 9.8, "LDA": 5.6, "methods_agree_on_the_sign": "yes"}, "the permittivity between fields of ±1 MV/cm normal to the film": {"r²SCAN+rVV10": -83.0, "PBEsol": -159.0, "LDA": -55.0, "methods_agree_on_the_sign": "yes"}, "the gap, in eV": {"r²SCAN+rVV10": 0.21, "PBEsol": 0.21, "LDA": 0.18, "HSE06": 0.19, "dielectric-dependent hybrid": 0.24, "methods_agree_on_the_sign": "yes"}}, "r²SCAN+rVV10_structure": {"cell_A": [[4.558, 4.466, 0.0], [4.558, -4.466, 0.0], [-4.558, 0.0, -6.212]], "fractional_positions": {"Ti": "0.3664 0.8664 0.7329; 0.1164 0.6164 0.2329; 0.8664 0.3664 0.7329; 0.2414 0.2414 0.4829; 0.6164 0.1164 0.2329; 0.9914 0.9914 0.9829; 0.7414 0.7414 0.4829; 0.4914 0.4914 0.9829", "O": "0.3827 0.1825 0.7586; 0.3758 0.5760 0.7586; 0.0575 0.7577 0.5086; 0.4510 0.7508 0.5086; 0.1258 0.3260 0.2586; 0.1327 0.9325 0.2586; 0.2010 0.5008 0.0086; 0.8758 0.0760 0.7586; 0.8827 0.6825 0.7586; 0.5575 0.2577 0.5086; 0.9510 0.2508 0.5086; 0.6327 0.4325 0.2586; 0.3075 0.0077 0.0086; 0.7010 0.0008 0.0086; 0.6258 0.8260 0.2586; 0.8075 0.5077 0.0086"}}, "notes_on_the_results": {"doubts": ["In r²SCAN+rVV10, PBEsol and the LDA the cell is polar, so its permittivity may be a frozen ferroelectric's, and far from that at room temperature."]}, "run_times": ["a search with the learned potential PET-MAD, 3 runs (12 to 24 atoms): 31 to 63 s each on 16 vCPUs (AMD EPYC, Intel Xeon).", "PBEsol relaxation in VASP, 15 runs (12 to 24 atoms): 176 to 1,256 s each on 16 vCPUs (AMD EPYC, Intel Xeon).", "PBEsol forces on displaced atoms in VASP, 10 runs (24 atoms): 512 to 931 s each on 16 vCPUs (AMD EPYC, Intel Xeon).", "r²SCAN+rVV10 relaxation in VASP, 3 runs (12 to 24 atoms): 988 to 1,492 s each on 16 vCPUs (AMD EPYC).", "PBEsol permittivity and Born charges by perturbation theory in VASP, 3 runs (24 atoms): 1,015 to 1,226 s each on 16 vCPUs (AMD EPYC).", "r²SCAN+rVV10 forces on displaced atoms in VASP, 5 runs (24 atoms): 730 to 813 s each on 16 vCPUs (AMD EPYC, Intel Xeon).", "r²SCAN+rVV10 relaxation under constant forces in VASP (24 atoms): 1,214 s on 16 vCPUs (AMD EPYC).", "r²SCAN+rVV10 levels on a fine mesh in VASP (24 atoms): 477 s on 16 vCPUs (AMD EPYC).", "PBEsol relaxation under constant forces in VASP (24 atoms): 323 s on 16 vCPUs (AMD EPYC).", "PBEsol levels on a fine mesh in VASP, 3 runs (24 atoms): 263 to 295 s each on 16 vCPUs (AMD EPYC).", "LDA relaxation in VASP, 3 runs (12 to 24 atoms): 211 to 877 s each on 16 vCPUs (AMD EPYC, Intel Xeon).", "LDA forces on displaced atoms in VASP, 2 runs (24 atoms): 286 to 913 s each on 16 vCPUs (AMD EPYC, Intel Xeon).", "LDA permittivity and Born charges by perturbation theory in VASP (24 atoms): 1,352 s on 16 vCPUs (AMD EPYC).", "LDA relaxation under constant forces in VASP (24 atoms): 348 s on 16 vCPUs (AMD EPYC).", "LDA levels on a fine mesh in VASP (24 atoms): 181 s on 16 vCPUs (AMD EPYC).", "HSE06 single point in VASP, 2 runs (24 atoms): 565 to 667 s each on 32 vCPUs (AMD EPYC).", "dielectric-dependent hybrid single point in VASP (24 atoms): 460 s on 32 vCPUs (AMD EPYC)."]}